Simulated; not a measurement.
{"formula": "Na3LaU2Se6", "space_group": "C2/m", "property": "Bader charges", "method": {"name": "r²SCAN+rVV10, with Bader's analysis of the density", "program": "our DFT code", "known_error": "In our tests on over 100 crystals, our DFT code's and VASP's mean charges of an element differed by 0.01 e in the median, and by about 0.3 e at most, in perchlorates, where our DFT code's match a calculation with all the electrons."}, "notes": ["A Bader charge is not an oxidation state: in a salt it's usually smaller, and in an alloy it also counts how the atoms share the space.", "Our own script averages the atoms' charges, and gives any maximum of the density on a bond between two like atoms of a non-metal or metalloid to those atoms.", "The values leave out spin–orbit coupling.", "The remaining notes are on the crystal's structure and ground state.", "A partly filled 5f shell has several states in r²SCAN, and a calculation can end in one that is up to 0.1 eV per atom above the lowest, with another gap and another ranking of the magnetic orders.", "The ground state's moments on uranium are the spins alone, without the orbital moments that spin–orbit coupling brings. The real moments on uranium, and their order, may be quite different, or they may vanish.", "r²SCAN puts the filled 5f levels of uranium too high and the empty ones too low, so the real gap may be much wider than r²SCAN's.", "With spin–orbit coupling a gap in r²SCAN+rVV10 is usually too narrow, so it needn't be nearer the real one than the gap without.", "r²SCAN+rVV10 can choose the wrong magnetic order, or give one to a crystal that really has none."], "caution": "The crystal's structure or ground state is in some doubt; see the notes after the results.", "structure": {"cell": {"a": 7.389, "b": 12.799, "c": 7.302, "beta": 109.72}, "sites": [["Na", "2a", 0, 0, 0], ["Na", "4g", 0, 0.3343, 0], ["La", "2d", 0, 0.5, 0.5], ["U", "4h", 0, 0.1668, 0.5], ["Se", "4i", 0.2414, 0, 0.7416], ["Se", "8j", 0.2501, 0.1696, 0.2592]], "relaxed_in": "r²SCAN+rVV10", "starting_structure": "a calculated one from the Alexandria database"}, "values": {"mean_charges_e": {"Na": 0.86, "La": 1.8, "U": 1.83, "Se": -1.34}, "mean_basin_volumes_Å3": {"Na": 9.7, "La": 22.0, "U": 22.6, "Se": 38.1}}, "ground_state": {"method": "r²SCAN+rVV10", "program": "our DFT code", "energy_above_hull_meV_per_atom": 1, "magnetic_order": "ferromagnetic", "kind_of_order_is_decided_in_this_method": false}, "notes_on_the_results": {"notes": ["The remaining notes are on the crystal's structure and ground state.", "The magnetic order is undecided, since an order that lay near or below parallel spins in rougher runs has no final run on this structure."]}, "run_times": {"this_property": ["Our DFT code, r²SCAN+rVV10 single point with Bader charges, with its SCF unconverged (24 atoms, 144 k-points, spin-polarised): 19 min on 16 vCPUs (AMD EPYC).", "Our DFT code, r²SCAN+rVV10 single point with Bader charges (24 atoms, 144 k-points, spin-polarised): 21 min on 32 vCPUs (AMD EPYC).", "Together these used 16 vCPU-hours."]}}